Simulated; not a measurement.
{"formula": "HfO2", "space_group": "Pnma", "property": "point defect", "of": {"defect": "Zr on Hf's site"}, "method": {"name": "r²SCAN supercell at one k-point, searched from several starting structures in PBEsol, relaxed in VASP, given its energies by single points in our DFT code, corrected for its size, and set against HSE06's band edges", "program": "VASP 6.6.1 for the supercells' structures, with our DFT code for their energies, our DFT code for the band edges and the permittivity, and pydefect 0.10.1 for the correction", "known_error": "Twenty-nine levels of Ti to Cu, nearly all in tetrahedral semiconductors, were 0.2 eV from measured ones on average, but both in gaps of over 3.5 eV were 0.8 too high; formation energies were 0.5 eV off for Schottky and Frenkel pairs, nearly all in halides, and a like calculation of neutral oxygen vacancies was 0.8 eV off; those tests had no 4d or 5d guest. All those tests but the oxygen vacancies' had VASP's energies for the supercells, and not our DFT code's. The cells weren't relaxed again in our DFT code, which would usually change the energies only slightly."}, "notes": ["Charges from +2 to −2 were calculated, in a supercell of 96 atoms whose images lie 10.8 Å apart. There, at one mean-value k-point, away from Γ, VASP relaxed 16 defect structures with PBEsol, and then, with r²SCAN, the best at each charge that the defect held. A relaxation stops, often at its first step in the second functional, once it is predicted to gain under 4 meV more in the first or 8 meV in the second, and that gain is counted. One that runs out of steps may have up to 50 meV left. The size correction (after Kumagai and Oba) uses a static permittivity of 25 to 27 by axis.", "Where Zr has a partly filled d or f shell, its levels are less sure, since r²SCAN misplaces such a shell.", "O₂ is taken as no richer than at 1000 K and 1 bar, and all else is at 0 K.", "An electron that might trap itself beside it wasn't sought. This Zr has no valence electron left to give once the defect's charge is 0, so at +2 the further holes are on the host's atoms. Only the nearest neighbours are listed, so longer bonds may be left out. HSE06 often makes so wide a gap too narrow, by a few tenths of an eV or, in the widest, by over 2 eV, so levels may lie further from one edge or both than is given, and one just inside the true gap may be missed. The edges' error also passes into the formation energies of charged states, and of those with a shallow or localised carrier.", "The remaining notes are on the crystal's structure and ground state.", "The gap in r²SCAN is typically 20 to 30% too narrow, by our tests."], "caution": "Some of these results are doubtful; see the notes after them.", "structure": {"cell": {"a": 5.541, "b": 3.317, "c": 6.468}, "sites": [["Hf", "4c", 0.2479, 0.25, 0.109], ["O", "4c", 0.3602, 0.25, 0.4244], ["O", "4c", 0.4775, 0.25, 0.8404]], "relaxed_in": "r²SCAN", "starting_structure": "a calculated one from the Materials Project"}, "values": {"host_band_gap_eV": 4.98, "stable_charges": [0], "further_charges_may_be_stable": true, "transition_levels": [], "formation_energy_with_fermi_level_at_valence_band_top_eV": {"0": 0.39}, "formation_energy_with_fermi_level_in_mid_gap_eV": 0.39, "growth_for_these_energies": {"favours_the_defect": "most", "chemical_potentials_from_elements_at_0_K_eV": {"Zr": -0.41, "Hf": -0.12}, "in_equilibrium_with": ["solid HfZrO₄ from the Materials Project"]}}, "ground_state": {"method": "r²SCAN", "program": "our DFT code", "energy_above_hull_meV_per_atom": 116, "magnetic_order": "none"}, "notes_on_the_results": {"notes": ["Aligned by the mean electrostatic potential, HSE06's valence-band top lies 0.70 eV below r²SCAN's, and its conduction-band bottom 0.35 eV above r²SCAN's, whose gap is 3.93 eV with the supercell's settings. These values leave out spin–orbit coupling, which narrows the ground state's gap by 0.05 eV. Unless it is said below, a deep level stays put while those edges move, so its depth changes by that edge's shift.", "The formation energies and levels are from single points in our DFT code with r²SCAN, at the same k-point, on the structures that VASP relaxed: the perfect cell's and the defect's at charges of +2 and 0, and also as the trapped hole distorts it. The elements' energies are our DFT code's too, as the chemical potentials are. The structures, the spins, the orbitals that decide which states count and the relaxation that follows a capture are VASP's. So are r²SCAN's own gap and band edges above, and the energy by which the perfect crystal traps a carrier, which therefore compares only roughly with the energies here.", "At a charge of 0, it has 9 O at 2.15 to 2.55 Å, where Hf had 9 O at 2.13 to 2.56 Å. At a charge of +2, it has 8 O at 2.04 to 2.61 Å, where Hf had 9 O at 2.13 to 2.56 Å (of which 1 O is now 2.84 Å away), and lies 0.3 Å off the site, and one O atom has moved 0.7 Å off its site, and two O have formed a bond of 1.54 Å. At a charge of +1 the defect has the localised hole. It is shared by two O, which close from 2.65 to 2.32 Å and hold 37% and 35% of its orbital.", "The following capture's numbers are only for information, and aren't settled, since the energy of one of its two charges isn't. At a charge of +1 the defect can capture an electron from the conduction-band bottom, which frees 4.66 eV. The atoms then move, by 3.5 amu^½ Å in mass-weighted distance, and give 1.12 eV to phonons, so the emission peaks at 3.54 eV. Of that relaxation, 0.28 eV is the correction for the cell's size, mostly for the ions' polarisation beyond it. The motion and its forces are only those within the cell. By the forces that set off that motion, the phonons' mean energy is 50 meV, and so the Huang–Rhys factor is 23. That makes the band 0.56 eV wide at half its height in the cold, and 0.64 eV at 300 K. The two states' parabolas cross 2.8 eV up, which is the classical barrier to capture without light. Any error in HSE06's gap passes into these energies.", "A hole traps itself beside it by 0.35 eV, and in the perfect crystal by 0.35 eV, both by VASP, so the defect hardly binds it, and the energy and levels at a charge of +1 aren't counted. Whether a charge more positive than 0 is stable isn't known, since that turns on an energy that this method can't give.", "These numbers aren't settled, and are only for information. With the Fermi level at the valence-band top, the formation energy came out at −0.16 eV at a charge of +2 and 0.07 eV at +1. A localised carrier's energy is from an orbital of the distorted cell without it, and moves with its band edge from r²SCAN to HSE06. Counted from the valence-band top, the runs put the level (+2/+1) at 0.23 eV and the level (+1/0) at 0.32 eV.", "The remaining notes are on the crystal's structure and ground state.", "The crystal lies 116 meV per atom above another structure of this formula, a measured one (COD 1528988) in space group P2_1/c."]}, "run_times": {"this_property": ["Our DFT code, r²SCAN single point (12 atoms, 72 k-points): 4 s on 4 vCPUs (Intel Xeon 6975P-C).", "Our DFT code, HSE06 single point (12 atoms, 54 k-points): 21 s on 16 vCPUs (AMD EPYC).", "Our DFT code, r²SCAN single point with band energies (12 atoms, 250 k-points, bands at 4 k-points): 8 s on 4 vCPUs (AMD EPYC 9R45).", "Our DFT code, r²SCAN DFPT Γ-point phonons, permittivity and Born charges with their ground state (12 atoms, 72 k-points, further k-points of its own for the field's response): 21 s on 16 vCPUs (AMD EPYC).", "pydefect, finite-size charge corrections, 22 runs: 2 to 5 s each on 4 vCPUs, summing to 58 s.", "Our DFT code, r²SCAN single point, 4 runs (96 atoms, 1 k-point): from 35 s to 3.0 min on 4 vCPUs (Intel Xeon), summing to 6.8 min.", "Our DFT code, r²SCAN single point with band energies (12 atoms, 250 k-points, bands at 18 k-points): 10 s on 4 vCPUs (Intel Xeon).", "Its runs, timed or not, include those on the perfect crystal, and any on an element, but not those behind its hull of competing phases."]}}